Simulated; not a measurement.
{"formula": "AgPd2F6", "space_group": "C2/m", "property": "refractive index and optical absorption", "method": {"name": "r²SCAN by independent particles, moved to HSE06's gap, without excitons, local fields, phonons or spin–orbit coupling", "program": "dft", "known_error": "We have no test on magnets, and in our tests on 54 other crystals with direct gaps over 1.2 eV, it missed the refractive index measured below the gap by 3% on average."}, "notes": ["The onsets share the error of HSE06's gap. We have no test on such magnets, and in our tests on 44 magnetic insulators of 3d metals HSE06 missed the measured gap by 0.7 eV on average.", "Coordinates of k are in the reciprocal axes of the conventional cell.", "The remaining notes are on the crystal's structure and ground state.", "r²SCAN can choose the wrong magnetic order, or give one to a crystal that really has none."], "caution": "Some of these results are doubtful; see the notes after them.", "structure": {"cell": {"a": 6.607, "b": 10.882, "c": 4.787, "beta": 118.41}, "sites": [["Ag", "2a", 0, 0, 0], ["Pd", "4f", 0.25, 0.25, 0.5], ["F", "4h", 0, 0.1476, 0.5], ["F", "8j", 0.2367, 0.3644, 0.8054]], "relaxed_in": "r²SCAN", "starting_structure": "a calculated one from the Alexandria database"}, "values": {"refractive_index_at_long_wavelengths": 2.1, "electronic_permittivity": 4.4, "refractive_index_at_589_nm": 2.14, "refractive_index_at_589_nm_by_polarisation": {"perpendicular to the bc plane": 1.31, "along c": 1.83, "along b": 3.3}, "birefringence_at_long_wavelengths": 0.463, "birefringence_at_589_nm": 1.984, "abbe_number": null, "onset_of_direct_absorption_at_1_per_μm_eV": 1.69, "onset_above_band_gap_eV": 0.24, "onset_of_direct_absorption_at_10_per_μm_eV": 1.79, "direct_absorption_at_589_nm_per_μm": 34, "efficiency_of_an_ideal_solar_cell_0.5_μm_thick_by_direct_absorption_percent": 24.3}, "ground_state": {"method": "r²SCAN", "program": "dft", "energy_above_hull_meV_per_atom": 104, "magnetic_order": "ferromagnetic", "kind_of_order_is_decided_in_this_method": false}, "notes_on_the_results": {"notes": ["Every transition is moved up by 1.37 eV, which makes the least direct gap 1.66 eV, as in HSE06. The band gap in HSE06 is 1.45 eV, and without a phonon or the flip of a spin nothing is absorbed between the two.", "The transition across r²SCAN's least direct gap, at the zone-boundary point k = (0, 0, 0.5), is forbidden or nearly so: its Kane energy 2|p|²/m is under 0.01 eV. No transition at that point up to 3.0 eV higher has a mean Kane energy of 1 eV.", "Some polarisation reaches 1 per μm at 1.67 eV, and at 1.82 eV all of them do, a spread of 0.15 eV. The first polarisation lies along b and the last at 3° from c, 90° apart.", "Up to 9 eV, the mean ε₂, smoothed by 0.1 eV, has 6 peaks, of which the lowest in energy and the most prominent are 7.1 at 2.0 eV, 4.7 at 2.7 eV, 2.1 at 5.5 eV and 3.0 at 7.8 eV.", "Light of 589 nm lies above the direct gap, so the index there is the real part of a complex one, which we haven't tested and which can change fast with the wavelength. The mean index doesn't rise from 656 nm to 486, where it is 3.09 and 2.41, so it has no Abbe number.", "Sunlight (AM1.5G) offers 30.7 mA/cm² above the band gap of 1.45 eV, of which a film 500 nm thick on a mirror, with no reflection at its front, absorbs 22.9 by direct transitions. With only the radiative loss of a perfect absorber with that gap, a film's efficiency would be 24.3%. That is as uncertain as the absorption near the edge.", "The shift exceeds the gap that it corrects, so the strength of the absorption near the edge is uncertain. Where that absorption is strong, the index is uncertain too, even at long wavelengths. In a magnet one shift for all transitions is crude, and those within an ion's own shell, which colour many such crystals, are missing.", "The remaining notes are on the crystal's structure and ground state.", "Another structure of this formula, one from Alexandria in space group P4_2/mnm, lies 62 meV per atom below the crystal.", "The magnetic order is undecided, since the lowest states are too close to rank with confidence.", "The gap depends on the order: in r²SCAN and on the same k-points, another state, with opposed spins and no net moment, has a gap that is 0.13 eV wider.", "Without a U, the gap in r²SCAN of a compound with moments on an open d shell can be several times too narrow."]}, "run_times": {"this_property": ["HSE06 single point with band energies (9 atoms, 48 k-points, bands at 2 k-points, spin-polarised): 31 s on 16 vCPUs (AMD EPYC).", "r²SCAN single point with independent-particle optics (9 atoms, 288 k-points, 91 bands, k·p interpolation between the k-points, spin-polarised): 38 s on 16 vCPUs (AMD EPYC).", "r²SCAN single point with independent-particle optics (9 atoms, 288 k-points, 1 k-point for the optics, 22 empty bands, spin-polarised): 25 s on 16 vCPUs (AMD EPYC).", "Together these used 25 vCPU-minutes."]}}